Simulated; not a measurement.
{"material": "amorphous Nb₆₈La₃₂ oxide", "nominal_atomic_percent": {"La": 10.06, "Nb": 21.38, "O": 68.55}, "how_its_cells_were_made": "The learned potential PET-MAD-S 1.6 cooled 6 melts of about 102 atoms (starting temperature 3300 to 4100 K) at 74 to 89 K/ps, with its pressure corrected to DFT's, to 45% of their starting temperature, and then to 300 K in a few ps. VASP, in r²SCAN+rVV10 without spin, then relaxed each glass's atoms and volume at 0 K. Springs kept the hot anions from pairing. So fast a quench leaves more disorder than a real glass has, and the composition may really crystallise or unmix.", "cell": "Number 1 of 6. One cell's values scatter about the glass's.", "atoms_in_the_cell": {"La": 10, "Nb": 22, "O": 70}, "structure": {"method": "A learned potential's quench, last relaxed in r²SCAN+rVV10 by our DFT code.", "cubic_cell_side_angstrom": 11.77, "positions_angstrom": {"La": [[3.45, 10.84, 10.8], [0.97, 5.82, 3.23], [8.22, 7.84, 5.03], [2.72, 2.8, 1.57], [6.33, 3.48, 10.53], [1.59, 5.3, 9.53], [9.92, 3.8, 8.26], [9.0, 9.49, 11.68], [5.32, 9.16, 2.32], [6.93, 3.4, 4.58]], "Nb": [[5.94, 8.26, 8.88], [9.29, 7.94, 8.62], [11.17, 0.46, 1.74], [10.7, 6.29, 0.03], [8.75, 1.21, 11.43], [6.81, 5.61, 7.32], [3.86, 10.49, 7.37], [10.8, 8.92, 3.08], [0.72, 9.3, 9.11], [10.86, 10.27, 6.13], [8.18, 10.97, 3.42], [4.18, 0.94, 4.26], [1.17, 8.65, 0.82], [4.21, 3.14, 7.14], [7.06, 6.49, 1.43], [0.61, 1.86, 10.69], [5.49, 0.62, 1.33], [2.1, 8.64, 4.74], [4.17, 5.59, 0.49], [1.28, 3.53, 6.41], [9.91, 1.86, 5.13], [9.35, 4.18, 2.13]], "O": [[7.06, 7.19, 3.18], [2.54, 9.82, 8.8], [3.67, 8.65, 3.84], [1.69, 3.37, 11.07], [8.67, 2.71, 6.22], [6.22, 5.52, 11.68], [1.69, 6.93, 5.12], [11.54, 2.45, 9.17], [0.29, 10.39, 7.52], [1.05, 8.24, 2.79], [9.41, 2.75, 1.08], [7.71, 8.63, 9.6], [5.48, 6.47, 8.55], [0.91, 6.9, 0.09], [6.86, 1.63, 0.33], [9.76, 6.28, 8.19], [3.92, 1.11, 0.47], [2.88, 4.48, 7.43], [5.37, 1.95, 2.93], [5.46, 4.55, 6.45], [0.29, 4.65, 7.55], [7.26, 8.13, 0.67], [0.3, 9.71, 4.69], [8.92, 5.83, 0.88], [2.58, 2.12, 6.71], [8.28, 11.45, 10.62], [7.76, 5.49, 5.68], [9.06, 9.45, 2.32], [10.48, 9.32, 9.33], [8.6, 2.54, 10.15], [9.71, 7.35, 10.62], [2.52, 9.36, 6.37], [8.28, 0.94, 4.22], [0.85, 7.55, 8.88], [10.13, 0.18, 6.16], [3.43, 6.15, 10.73], [7.48, 4.53, 2.49], [5.33, 9.3, 7.39], [5.08, 2.2, 5.58], [2.64, 1.62, 3.73], [10.95, 1.05, 3.48], [6.97, 11.21, 2.09], [9.31, 0.1, 1.48], [0.9, 9.72, 11.01], [7.55, 4.5, 8.55], [10.82, 8.14, 1.18], [4.47, 11.38, 2.92], [1.69, 0.55, 10.15], [9.63, 3.48, 3.86], [4.9, 2.82, 8.77], [7.02, 9.88, 4.34], [4.0, 11.48, 5.76], [0.79, 1.59, 1.09], [11.4, 2.52, 6.09], [1.5, 4.14, 4.72], [9.79, 8.87, 6.86], [4.88, 8.85, 10.15], [2.77, 5.19, 1.78], [10.73, 0.88, 11.42], [4.47, 3.75, 0.29], [7.52, 7.51, 7.36], [0.07, 10.46, 1.82], [4.33, 11.66, 8.65], [11.08, 5.06, 10.52], [11.07, 5.06, 1.74], [2.93, 9.02, 0.91], [9.69, 9.95, 4.47], [5.29, 10.74, 0.44], [10.42, 7.32, 3.87], [5.06, 6.83, 1.68]]}}, "density": {"method": "The volume that VASP's r²SCAN+rVV10 gave after the learned potential's quench.", "known_error": "It was 4% from the measured density (root mean square) in 45 oxide glasses and dense films.", "g_per_cm3": 4.64}, "thermal_conductivity": {"method": "Calculated by the harmonic theory of Allen and Feldman, in r²SCAN+rVV10 without spin, by our plane-wave PAW DFT code. That relaxed the cell's atoms again at its volume, to 0.003 eV/Å, and found its force constants by perturbation theory, at 500 eV and Γ. They were interpolated to 4×4×4 wavevectors, with the long-ranged forces of the Born charges. A mode's diffusivity sums its couplings to the others by the heat flux, and we gave that sum's delta function a Gaussian's standard deviation of 0.97 meV, which is four spacings of the lower half of the modes. The modes have Bose–Einstein statistics, and the structure is frozen at every temperature. Anharmonicity, the long free paths of sound waves, any electrons' heat and a film's interfaces are left out.", "known_error": "It usually reads low, and it failed its check on films. For about 55 bulk oxide glasses at room temperature, it gave a median 0.8 of the measured value, and 0.65 to 1.1 for eight in ten. About a quarter of those were measured as diffusivities, which we multiplied by our own heat capacities. For 19 oxide and nitride films the median was 0.8 too, but that range was 0.5 to 1.6, and it predicted the changes between one laboratory's films no better than assuming none. In–Zn and In–Ga–Zn oxides read 0.45 to 0.75, and no oxide of Hf or Zr could be checked. Other temperatures are nearly unchecked, and the cold values can be much lower still, as Si₃N₄'s was at 100 K.", "at_300_k_w_per_m_k": 0.615, "along_x_y_and_z_at_300_k_w_per_m_k": [0.621, 0.61, 0.613], "by_temperature_w_per_m_k": {"100 K": 0.343, "150 K": 0.447, "200 K": 0.52, "250 K": 0.574, "300 K": 0.615, "400 K": 0.667, "500 K": 0.698, "600 K": 0.717}}, "dielectric_response": {"method": "Perturbation theory in r²SCAN+rVV10 by our DFT code, on a shifted 2×2×2 mesh, with the ions' part from the harmonic modes at Γ. One soft mode can dominate that part in a cell.", "known_error": "These weren't themselves checked against measurements. In 356 oxide cells both constants were a median 2% above those of a method in VASP, whose static constant erred by about 25% against measured oxides. That one was 1.6 to 1.8 times too high for five of nine films with much La or Zr, and only 0.4 to 0.6 of the four highest measured constants, those of Nb₂O₅, SrTa₂O₆, LaLuO₃ and a bismuth borate.", "electronic_dielectric_constant": 3.98, "static_dielectric_constant": 19.8, "mean_born_charges_e": {"La": 4.48, "Nb": 5.47, "O": -2.36}}, "run_times": ["r²SCAN+rVV10 relaxation, perturbation theory with a field and Allen–Feldman sums in our DFT code (102 atoms): 800 s on 16 vCPUs (AMD EPYC)."]}